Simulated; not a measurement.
{"formula": "Cs2CdU3O12", "space_group": "R-3m", "property": "relaxed structure and formation energy", "method": {"name": "r²SCAN", "program": "dft", "known_error": "On compounds of Pa to Cm in our tests, with or without rVV10, it missed over 50 measured formation enthalpies by 0.07 to 0.08 eV per atom and 147 volumes by 2.2% on average. Its competing phases and elements may have used any of our builds. Put on one zero, their energies agreed within 0.13 meV per atom in nine of ten, but about one magnetic run in fifty ended in another state."}, "notes": ["A learned potential took the relaxation's first steps, and DFT finished it. No distortion of lower symmetry was looked for, except any that an order of spins or orbitals brings, so the crystal may be unstable against one.", "The values with spin–orbit coupling rest on a further run, with no atom moved and the spins started along c. All the others leave it out. With Pa to Cm we haven't tested the coupling's effect on the formation energy against measurement, and it can differ much between functionals and between programs.", "The hull is built from a list of measured and predicted phases of these elements, in the same method. Most of those were relaxed by a learned potential and then loosely by DFT, which in a few left the potential's cell as it was.", "In our tests the cohesive energies of Th to Cm missed by up to 1 eV per atom.", "The states at the Fermi level are averaged over about 0.1 eV.", "A label such as O1 counts that element's sites, in the structure's order.", "The formation energy is relative to bcc Cs, hcp Cd, α-U and O₂ molecules.", "Our list of phases has no other structure of this formula, so none was compared.", "Uranium has no stable isotope, so this crystal is radioactive.", "Without a U, r²SCAN can turn an insulating oxide or halide with moments into a metal.", "r²SCAN can give a metal moments that are too large, or that the real one lacks, and can choose the wrong order."], "caution": "Some of these results are doubtful; see the notes after them.", "values": {"formation_energy_eV_per_atom": -2.633, "energy_above_hull_meV_per_atom": 111, "cohesive_energy_eV_per_atom": 5.57, "band_gap_eV": 0.0, "states_at_fermi_level_per_eV_per_atom": 0.47, "unenhanced_sommerfeld_coefficient_mJ_per_K2_per_mol_of_atoms": 1.1, "density_g_per_cm3": 6.21, "volume_Å3_per_atom": 19.08, "magnetic_order": "ferromagnetic", "kind_of_order_is_decided_in_this_method": false, "net_moment_μB_per_formula_unit": 1.87, "formation_energy_with_spin_orbit_eV_per_atom": -2.704, "band_gap_with_spin_orbit_eV": 0.0, "dimensions_of_bonding": 3, "is_polar": false, "nearest_neighbours_Å": {"U–O": 1.91, "Cd–O": 2.27, "Cs–O": 3.39}, "neighbours": {"Cs": "9 O (3 at 3.39, 3 at 3.44 and 3 at 3.82 Å) [9 more O at 3.99 to 4.07 Å]", "Cd": "6 O at 2.27 Å [CdO₆ octahedron, angles 84 to 96°]", "U": "6 O (2 at 1.91 and 4 at 2.13 Å) [UO₆ octahedron, uneven bonds]", "O1": "2 U at 2.13 Å (142° apart) and 2 Cs at 3.44 and 3.82 Å", "O2": "1 U at 1.91 Å, 1 Cd at 2.27 Å and 1 Cs at 3.39 Å"}, "shortest_distances_of_other_pairs_Å": {"Cd–U": 3.83}, "lowest_mixture_of_other_formulas": [{"formula": "Cs2U2O7", "space_group": "Imma", "share_of_atoms": 0.611, "formation_energy_eV_per_atom": -3.038, "structure_is_by_analogy": true}, {"formula": "CdUO4", "space_group": "Cmmm", "share_of_atoms": 0.333, "formation_energy_eV_per_atom": -2.658, "structure_is_from": "the Materials Project"}, {"formula": "O2", "space_group": "C2/m", "share_of_atoms": 0.056, "formation_energy_eV_per_atom": -0.028, "structure_is_from": "the Materials Project"}], "energy_above_that_mixture_meV_per_atom": 111}, "structure": {"cell": {"a": 8.074, "c": 18.248}, "sites": [["Cs", "6c", 0, 0, 0.3795], ["Cd", "3a", 0, 0, 0], ["U", "9d", 0.5, 0, 0.5], ["O", "18h", 0.1272, 0.8728, 0.1839], ["O", "18h", 0.1386, 0.8614, 0.9355]], "relaxed_in": "r²SCAN", "before_relaxation": {"source": "a calculated one from the Alexandria database", "space_group": "R-3m", "cell": {"a": 8.118, "c": 18.637}, "sites": [["Cs", "6c", 0, 0, 0.3786], ["Cd", "3a", 0, 0, 0], ["U", "9d", 0.5, 0, 0.5], ["O", "18h", 0.1267, 0.8733, 0.182], ["O", "18h", 0.1401, 0.8599, 0.9349]]}}, "notes_on_the_results": {"notes": ["Through its 6 O, Cd shares corners with 6 U. Through its 6 O, U shares corners with 2 Cd and 4 U (U–O–U 142°). That count leaves out Cs.", "The magnetic order is undecided, since the lowest states are too close to rank with confidence.", "Its Fermi level lies about 0.5 eV below a gap of about 1.8 eV, with 2 holes between them for every 18 atoms.", "Its states at the Fermi level have no value with spin–orbit coupling, since the ground state and the further runs with it and without it don't all have the same net moment, which may or may not be the coupling's doing.", "The moments vanish in a run with spin–orbit coupling, so the magnetic order that is given may exist only without it."]}, "run_times": {"relaxation_and_ground_state": ["The learned potential PET-OMat, first guess at the structure, which DFT may not use (18 atoms): 11 s on 4 vCPUs (AMD EPYC).", "r²SCAN single point, 7 runs (18 atoms): from 8 s (4×4×4 k-mesh, light settings) to 25 s (4×4×4 k-mesh, spin-polarised, light settings) on 4 vCPUs (AMD EPYC), summing to 1.9 min.", "r²SCAN single point, 4 runs: from 7 s (18 atoms, 7×7×7 k-mesh) to 53 s (36 atoms, 32 k-points, spin-polarised, light settings) on 16 vCPUs, summing to 80 s.", "r²SCAN relaxation, 2 runs (18 atoms, 5×5×5 k-mesh): 18 s (5 steps) and 60 s (spin-polarised, 8 steps) on 16 vCPUs (AMD EPYC).", "r²SCAN single point with band energies, 2 runs (18 atoms, 7×7×7 k-mesh, spin-polarised): 73 s (bands at 7 k-points) and 2.0 min (bands at 91 k-points) on 16 vCPUs (Intel Xeon).", "r²SCAN single point with density of states (18 atoms, 4×4×4 k-mesh, 8×8×8 k-mesh for the density of states, spin-polarised): 14 s on 16 vCPUs (AMD EPYC).", "r²SCAN+SOC single point with density of states, 2 runs (18 atoms, 4×4×4 k-mesh, 8×8×8 k-mesh for the density of states): 33 to 34 s each on 16 vCPUs (AMD EPYC).", "r²SCAN+SOC single point with density of states (18 atoms, 4×4×4 k-mesh, 8×8×8 k-mesh for the density of states): 2.2 min on 32 vCPUs (AMD EPYC).", "Together these used 3.2 vCPU-hours."]}}